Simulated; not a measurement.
{"formula": "LaFeSi2", "space_group": "P2_1/m", "property": "magnetic ground state among collinear orders", "method": {"name": "r²SCAN", "program": "dft", "known_error": "On metals of V to Ni other than oxides and halides in our tests, it told rightly whether a magnet has a net moment or is an antiferromagnet in 82 of 96, made strong magnets' net moments 14% too large on average, and gave moments to 13 of 22 that have no magnetic order. Its competing phases and elements may have used any of our builds. Put on one zero, their energies agreed within 0.13 meV per atom in nine of ten, but about one magnetic run in fifty ended in another state."}, "notes": ["The moments are spins alone, and a site's is that within a sphere whose radius is about 0.4 of its atom's shortest bond.", "A label such as Si2 counts that element's sites, in the structure's order.", "r²SCAN puts the magnetic metals Cr, Fe and Co too low in energy beside many of their compounds, so one that has been made can seem unstable, most of all where that element is among its competing phases.", "Plain r²SCAN's moments in the antiferromagnetic metals that we tested were about right where the measured ones are large, but 1 to 2 μB too high where those are about 2 μB or less. Plain r²SCAN also gives moments, small or large, to many metals that have no magnetic order."], "caution": "Some of these results are doubtful; see the notes after them.", "structure": {"cell": {"a": 4.433, "b": 4.101, "c": 8.372, "beta": 103.96}, "sites": [["La", "2e", 0.1072, 0.25, 0.2075], ["Fe", "2e", 0.3785, 0.25, 0.6161], ["Si", "2e", 0.4587, 0.25, 0.9083], ["Si", "2e", 0.8161, 0.25, 0.5034]], "relaxed_in": "r²SCAN", "starting_structure": "a calculated one from the Alexandria database"}, "values": {"magnetic_order": "antiferromagnetic", "kind_of_order_is_decided_in_this_method": true, "net_moment_μB_per_formula_unit": 0.0, "site_moments_μB": {"Fe": [1.87, -1.87], "Si2": [0.03, -0.03]}, "list_of_orders": [{"order": "the ground state's order (spins opposed in half of the Fe–Fe pairs at 3.19 Å, half at 4.01 Å, none at 4.43 Å and half at 6.59 Å)", "energy_meV_per_magnetic_atom": -127}, {"order": "spins opposed in half of the Fe–Fe pairs at 3.19 Å, half at 4.01 Å, all at 4.43 Å and half at 6.59 Å", "energy_meV_per_magnetic_atom": -121}, {"order": "spins opposed in all of the Fe–Fe pairs at 3.19 Å, all at 4.01 Å, none at 4.43 Å and all at 6.59 Å", "energy_meV_per_magnetic_atom": -100}, {"order": "spins opposed in none of the Fe–Fe pairs at 3.19 Å, all at 4.01 Å, all at 4.43 Å and half at 6.59 Å", "energy_meV_per_magnetic_atom": -99}, {"order": "parallel spins", "energy_meV_per_magnetic_atom": 0}]}, "ground_state": {"method": "r²SCAN", "program": "dft", "energy_above_hull_meV_per_atom": 12}, "notes_on_the_results": {"notes": ["By their coarse meshes of k-points, the list's energies can be several meV off.", "Another structure of this formula, one from the Materials Project in space group Cmcm, lies 8 meV per atom below the crystal.", "Spins are opposed in half of the Fe–Fe pairs at 3.19 Å and in half at 4.01 Å. The spins form alternating (012) layers, 2.9 Å apart.", "This is the lowest state found from 24 collinear starts. The list's distances and energies, per Fe, are from rougher runs with fewer k-points, on one structure close to the final one. With the two compared states relaxed and with the full k-points, this state lies 112 meV per Fe below parallel spins. The list leaves out further states, from −69 up.", "By our own fit to the orders' energies, the couplings compete. So a non-collinear order, which this search leaves out, is likely to be lower.", "In its magnetic order, a distortion strains the crystal by up to 0.2% and shifts atoms by up to 0.05 Å, which is averaged out in the structure that is given."]}}